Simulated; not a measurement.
{"formula": "Sr3RhZn", "space_group": "Pmmn", "property": "optical response and colour of a metal", "method": {"name": "r²SCAN", "program": "dft", "known_error": "In our tests on 21 metals, its reflectance near 633 nm missed the measured one by 4 percentage points in the median, but by 19 to 28 in copper, TiN and AuAl₂, and in an earlier test by 38 in VN."}, "notes": ["The spectrum is that of independent particles, without local fields or spin–orbit coupling. The free electrons' damping isn't calculated, but taken as 0.1 eV. The transitions between bands are smeared by 0.1 eV, and their lifetimes, which would smooth peaks and dips, are left out.", "A reflectance is a flat surface's at normal incidence, and the colour is that of its mirror reflection in daylight. They and ε are means over polarisations. The film is free-standing and has that mean ε, and the sunlight is AM1.5G. The sphere is far smaller than the wavelength, and a value for a range is a mean over photon energy.", "The lowest plasmon is taken as the first energy at which ε₁ rises through zero with an ε₂ under 2, or under 5 if that zero is sharp. The strongest peak of energy loss can lie far higher."], "structure": {"origin_choice": 2, "cell": {"a": 4.387, "b": 10.529, "c": 7.136}, "sites": [["Sr", "2a", 0.25, 0.25, 0.2096], ["Sr", "4e", 0.25, 0.0634, 0.7599], ["Rh", "2b", 0.25, 0.75, 0.0965], ["Zn", "2b", 0.25, 0.75, 0.4398]], "relaxed_in": "r²SCAN", "starting_structure": "a calculated one from the Alexandria database"}, "values": {"unscreened_plasma_energy_of_free_electrons_eV": 3.12, "least_unscreened_plasma_energy_over_polarisations_eV": 2.44, "polarisation_of_plasmon_and_onset": "along c", "lowest_plasmon_eV": 6.05, "interband_onset_eV": null, "reflectance_percent": {"450 nm": 56, "550 nm": 52, "633 nm": 49, "650 nm": 49}, "permittivity_at_633_nm": {"ε1": -1.4, "ε2": 13}, "interband_ε2": {"0.5 eV": 42, "0.75 eV": 25, "1 eV": 19, "1.25 eV": 16, "1.5 eV": 14, "2 eV": 13, "3 eV": 6.5, "5 eV": 2.2}, "plasmonic_quality_−ε1/ε2_at_633_nm": 0.11, "colour_CIELAB": {"L*": 77, "a*": -2, "b*": -3, "C*": 4}, "sunlight_absorbed_by_an_opaque_piece_percent": 45, "daylight_through_a_10_nm_film_percent": 33, "width_of_hyperbolic_range_eV": 0.0, "absorption_of_a_small_sphere_in_water_um2_per_um3": {"400 to 700 nm": 26, "700 to 1350 nm": 9.2}, "mean_interband_ε2_from_800_to_2500_nm": 21}, "ground_state": {"method": "r²SCAN", "program": "dft", "energy_above_hull_meV_per_atom": 80, "magnetic_order": "none"}, "notes_on_the_results": {"notes": ["The free electrons' plasma energy is 3.12 eV (3.1 along a, 2.4 along b and 3.7 along c). The plasmon is given for light polarised along c, where the crystal conducts best. With the transitions between bands, the lowest plasmon lies at 6.05 eV, where that polarisation's ε₁ rises through zero and ε₂, with the free electrons' part, is 1.5. By axis, the lowest plasmons are: none under 8 eV (a zero at 1.50 eV is too damped) along a, 6.20 eV (a zero at 0.55 eV is too damped) along b and 6.05 eV along c.", "For light polarised along c, the ε₂ of the transitions between bands is already over 1 at 0.3 eV, the lowest energy that is looked at, so no onset is given. A clear window, in which it stays under 1 just above the plasmon, is looked for only where the plasmon lies under 5 eV.", "At 633 nm, by axis, ε is 3.4 + 11i along a, −1.8 + 13i along b and −5.7 + 14i along c. Depending on the polarisation, it reflects 38% along a, 50% along b and 58% along c, a contrast of 19 points by the unrounded values.", "Between 0.5 and 5 eV, a small sphere of it in water absorbs with its most prominent peak at 3.95 eV, where its cross-section for each volume is 128 μm² per μm³ and ε is −3.1 + 2.1i for the polarisation that absorbs most. The sphere's plasmon needs ε₁ near −3.5 and a small ε₂.", "From 6.39 eV to 7.59 eV, ε₁ is negative for one polarisation and positive for another, and that is the widest of several such stretches. But to count as hyperbolic it has to be larger in size than ε₂ in both, and no such range is 0.05 eV wide. Within that stretch it comes nearest at 7.20 eV, where ε is −0.38 + 2.4i along a, −0.01 + 2.1i along b and 0.28 + 1.8i along c."]}, "run_times": {"this_property": ["r²SCAN single point with independent-particle optics (10 atoms, 192 k-points, 96-point k-mesh for the optics, 189 bands, k·p interpolation between the k-points): 2.3 min on 4 vCPUs (AMD EPYC)."]}}